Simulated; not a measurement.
{"formula": "NaSmTe2", "space_group": "R-3m", "property": "lattice thermal conductivity", "of": {"temperature_K": 300}, "method": {"name": "the phonons' Boltzmann equation with three-phonon, four-phonon and isotope scattering, and wave-like tunnelling between branches, on forces from r²SCAN+rVV10", "program": "Our DFT code, phono3py 4.13 and FourPhonon 1.3, with our own scripts for the force constants", "known_error": "In our test of r²SCAN near 300 K on 44 crystals that are bonded in three dimensions, it lay typically 13% above single crystals' measured values and 50% above polycrystals', and one in ten was off by a factor of 2."}, "notes": ["The crystal is taken as perfectly ordered, and any mixing of its elements on one kind of site, as in a solid solution, would usually lower the conductivity, and greatly if their masses differ widely.", "The conductivity is a mean over directions, for the perfect lattice as it is at 0 K, whether or not that survives to this temperature.", "The force constants were fitted to the forces in 108 randomly displaced supercells, with Born charges found by perturbation theory in our DFT code with r²SCAN.", "The strongest bonds set the cubic forces' share, which says little of a loosely held atom.", "The carriers' medians are weighted by the heat that each mode carries, and that of the free path needn't be the product of the other two. These medians follow whichever modes still carry the heat, so more scattering can raise them.", "The carriers' speed along a direction is only its part that way, and the figures that name no direction are of the mean.", "Branches are counted from the lowest at each wavevector.", "The phonons' mesh has 3,249 wavevectors, and a listed mode's share of the heat is that of all its equivalent wavevectors together. The modes nearest Γ also stand for the longer waves that the mesh misses, so their shares, and those of the lowest frequencies, depend on the mesh.", "Tunnelling between branches is in the conductivity, and is left out of the shares of the heat and of the medians.", "The 4f levels of Sm, which scatter phonons and hold heat in a real crystal, are left out.", "Wavevectors q are in the reciprocal axes of the conventional cell.", "Our tests of these vibrations against measurement had no crystal with a partly filled 4f shell in the core.", "The values leave out spin–orbit coupling.", "The remaining notes are on the crystal's structure and ground state.", "Sm is calculated as trivalent, with its 4f electrons held in the core, so their moment and levels are left out. Its PAW file is pslibrary's, regenerated with an added f projector that was set by agreement with VASP.", "Sm's empty 4f level may really lie below the conduction band, and narrow the gap.", "The gap in r²SCAN+rVV10 is typically 20 to 30% too narrow, by our tests.", "With spin–orbit coupling a gap in r²SCAN+rVV10 is usually too narrow, so it needn't be nearer the real one than the gap without.", "The ground state's values with spin–orbit coupling are our DFT code's without it, plus the changes that VASP finds in r²SCAN, since our DFT code can't add it with our PAW files that hold 4f electrons in the core."], "caution": "Some of these results are doubtful; see the notes after them.", "values": {"conductivity_W_per_m_K": 2.2, "conductivity_by_axis_W_per_m_K": {"a": 2.7, "b": 2.7, "c": 1.3}, "isotopically_pure_conductivity_W_per_m_K": 2.3, "conductivity_in_100_nm_grains_W_per_m_K": 1.8, "conductivity_by_axis_within_one_100_nm_grain_W_per_m_K": {"a": 2.2, "b": 2.2, "c": 0.95}, "frequency_below_which_heat_is_carried_in_100_nm_grains_cm-1": {"50%": 52, "90%": 110}, "percent_of_heat_by_the_lowest_three_branches_in_100_nm_grains": 77, "lattice_thermal_diffusivity_mm2_per_s": 1.8, "isochoric_heat_capacity_MJ_per_m3_K": 1.26, "heat_carriers": {"median_free_path_nm": 17, "median_speed_km_per_s": 1.4, "median_lifetime_ps": 12, "percent_of_heat_capacity_that_carries_half_the_heat": 4.6}, "heat_carriers_along_the_best_direction": {"median_speed_km_per_s": 1.1, "median_lifetime_ps": 12, "percent_of_heat_capacity_that_carries_half_the_heat": 2.9}, "heat_carriers_along_the_worst_direction": {"median_speed_km_per_s": 0.84, "median_lifetime_ps": 12, "percent_of_heat_capacity_that_carries_half_the_heat": 1.4}, "frequency_below_which_heat_is_carried_cm-1": {"50%": 48, "90%": 106}, "percent_of_heat_by_frequency_cm-1": {"0 to 20": 13, "20 to 40": 24, "40 to 60": 31, "60 to 80": 13, "80 to 100": 7, "100 to 120": 8, "over 120": 4}, "percent_of_heat_by_branch": {"1": 21, "2": 29, "3": 31, "4": 3, "5": 3, "6": 3, "7 to 12": 9}, "modes_that_carry_the_most_heat": [{"branch": 3, "at": "q = (1/19, 0, 0)", "equivalent_wavevectors": 6, "frequency_cm-1": 16, "speed_km_per_s": 3.6, "lifetime_ps": 41, "percent_of_heat": 2.4}, {"branch": 2, "at": "q = (1/19, 0, 1/3)", "equivalent_wavevectors": 6, "frequency_cm-1": 12, "speed_km_per_s": 1.8, "lifetime_ps": 140, "percent_of_heat": 2.0}, {"branch": 3, "at": "q = (0, 0, 1/3)", "equivalent_wavevectors": 2, "frequency_cm-1": 14, "speed_km_per_s": 2.8, "lifetime_ps": 86, "percent_of_heat": 1.3}, {"branch": 1, "at": "q = (0, 1/19, 1/3)", "equivalent_wavevectors": 6, "frequency_cm-1": 12, "speed_km_per_s": 1.8, "lifetime_ps": 83, "percent_of_heat": 1.2}, {"branch": 1, "at": "q = (1/19, 1/19, 2/3)", "equivalent_wavevectors": 12, "frequency_cm-1": 21, "speed_km_per_s": 1.5, "lifetime_ps": 78, "percent_of_heat": 1.1}, {"branch": 3, "at": "q = (1/19, 1/19, 0)", "equivalent_wavevectors": 6, "frequency_cm-1": 28, "speed_km_per_s": 3.4, "lifetime_ps": 25, "percent_of_heat": 1.0}, {"branch": 2, "at": "q = (2/19, 0, 1/3)", "equivalent_wavevectors": 6, "frequency_cm-1": 19, "speed_km_per_s": 1.7, "lifetime_ps": 100, "percent_of_heat": 1.0}, {"branch": 3, "at": "q = (0, 1/19, 1/3)", "equivalent_wavevectors": 6, "frequency_cm-1": 21, "speed_km_per_s": 2.9, "lifetime_ps": 25, "percent_of_heat": 0.9}], "heat_capacity_weighted_anharmonic_linewidth_percent_of_frequency": 2.5, "that_linewidth_without_four_phonon_scattering_percent": 1.3, "cubic_forces_at_classical_thermal_displacements_percent_of_harmonic": 23, "four_phonon_percent_of_heat_carrying_phonons_scattering": 13, "tunnelling_percent_of_conductivity": 3}, "structure": {"cell": {"a": 4.469, "c": 22.27}, "sites": [["Na", "3a", 0, 0, 0], ["Sm", "3b", 0, 0, 0.5], ["Te", "6c", 0, 0, 0.2467]], "relaxed_in": "r²SCAN+rVV10", "starting_structure": "a calculated one from the Materials Project"}, "ground_state": {"method": "r²SCAN+rVV10", "program": "our DFT code", "energy_above_hull_meV_per_atom": 0, "magnetic_order_without_4f_moments": "none"}, "notes_on_the_results": {"notes": ["The conductivity would be 19% higher without four-phonon scattering, and 1% higher in the relaxation-time approximation.", "Our own correction for the longest sound waves, which phono3py's mesh samples poorly, gives 5% of the conductivity.", "The grains' walls are taken to scatter every phonon. The conductivity in grains includes 0.08 W/(m K) of tunnelling, which was calculated again with the walls' scattering added to the modes' widths. The values by axis within one grain include tunnelling.", "Tunnelling isn't calculated again for the mean values without four-phonon scattering and with one isotope of each element, but is held at 0.08 W/(m K).", "By the fitted force constants, the lowest optical mode at Γ is 95 cm⁻¹, moving the atoms mostly perpendicular to c, with 100% of its kinetic energy on Te; and the lowest mode of the waves that double the cell, at q = (0, 0, 3/2), is 30 cm⁻¹, moving the atoms mostly perpendicular to c, with 55% of its kinetic energy on Te and 45% on Sm. Under 40 cm⁻¹ the fit can be off by tens of cm⁻¹, and can hide a weak instability. A mode can be low because its atoms are heavy, so these shares needn't show which atom is held most loosely.", "A separate calculation of its harmonic spectrum, by frozen waves, found no imaginary mode at its own wavevectors.", "The remaining notes are on the crystal's structure and ground state.", "The ground state's band edges weren't searched for again with spin–orbit coupling, so its gap with that may be too wide."]}, "run_times": {"this_property": ["Drawing of randomly displaced supercells: 1 s on 4 vCPUs (AMD EPYC).", "Our DFT code, r²SCAN+rVV10 single point, 80 runs: from 10 s (24 atoms, 12 k-points) to 22 s (32 atoms, 18 k-points) on 16 vCPUs (AMD EPYC), summing to 17 min.", "Our DFT code, r²SCAN+rVV10 single point, 32 runs: from 11 s (16 atoms, 2×2×2 k-mesh) to 26 s (20 atoms, 12 k-points) on 4 vCPUs (AMD EPYC), summing to 11 min.", "Our DFT code, r²SCAN DFPT permittivity and Born charges with their ground state (4 atoms, 108 k-points, 864-point k-mesh for the field's response in a reduced basis, 1,176-point k-mesh for the sum of the electric susceptibility): 4.5 min on 4 vCPUs (AMD EPYC).", "phono3py and FourPhonon, phonon Boltzmann transport with three-phonon scattering and randomly sampled four-phonon processes, after a fit of force constants to given forces (4 atoms, 3,249 three-phonon q-points): 2.0 min on 16 vCPUs (Intel Xeon).", "Together these used 6.2 vCPU-hours."]}}